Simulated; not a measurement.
{"formula": "CsErZnSe3", "space_group": "Cmcm", "property": "relaxed structure and ground state", "method": {"name": "vdW-DF-cx", "program": "VASP 6.6.1", "in_general": "The crystal is relaxed with density functional theory in VASP, a plane-wave PAW code, using vdW-DF-cx, a nonlocal van der Waals functional, with spin. DFT starts from a learned potential's guess (PET-MAD or PET-OMat) where that lies near the starting structure, and from the starting structure too where the guess goes far. A few collinear magnetic orders are tried wherever a moment survives, and the relaxation keeps the starting symmetry unless such an order lowers it. All this is at 0 K, for perfectly ordered crystals, without zero-point energy, spin–orbit coupling or a Hubbard U. VASP gives the energies, forces and stresses, and our own optimiser moves the atoms and the cell, with the stress corrected for the finite cutoff.", "caveats": ["Holding 4f in the core can leave false steps in formation energy against La and Lu, which keep it in the valence. We haven't measured them in vdW-DF-cx. A frozen 4f shell overstates the lanthanides' contraction. In our r²SCAN tests against measured cells, insulators' volumes were typically 2% too large with Pr or Nd and 1 to 2% too small with Dy to Tm, against 0.5% too large with Y, La or Lu.", "Our PAW files hold the 4f electrons of Er in the core, as those of a trivalent ion, so its 4f moments and levels are left out unless a method treats that shell by name."]}, "notes": ["Er is calculated as trivalent, with its 4f electrons held in the core, so their moment and levels are left out.", "Holding 4f in the core can leave false steps in formation energy against La and Lu, which keep it in the valence. We haven't measured them in vdW-DF-cx. A frozen 4f shell overstates the lanthanides' contraction. In our r²SCAN tests against measured cells, insulators' volumes were typically 2% too large with Pr or Nd and 1 to 2% too small with Dy to Tm, against 0.5% too large with Y, La or Lu."], "values": {"volume_Å3_per_atom": 28.81, "density_g_per_cm3": 5.79, "formation_energy_eV_per_atom": -1.442, "band_gap_eV": 2.13, "least_direct_gap_eV": 2.13, "magnetic_order_without_4f_moments": "none"}, "structure": {"cell": {"a": 4.083, "b": 15.749, "c": 10.752}, "sites": [["Cs", "4c", 0, 0.257, 0.25], ["Er", "4a", 0, 0, 0], ["Zn", "4c", 0, 0.5397, 0.25], ["Se", "4c", 0, 0.9436, 0.25], ["Se", "8f", 0, 0.3808, 0.5556]], "relaxed_in": "vdW-DF-cx", "starting_structure": "a measured one from the Crystallography Open Database", "before_relaxation": {"space_group": "Cmcm", "cell": {"a": 4.117, "b": 15.816, "c": 10.857}, "sites": [["Cs", "4c", 0, 0.2589, 0.25], ["Er", "4a", 0, 0, 0], ["Zn", "4c", 0, 0.5405, 0.25], ["Se", "4c", 0, 0.9456, 0.25], ["Se", "8f", 0, 0.3819, 0.5566]]}}, "measured": ["Measured at 153 K: a = 4.117 Å, b = 15.816 Å and c = 10.857 Å (Mitchell et al., Inorganic Chemistry, 2002; COD 4317674). The relaxed volume is 2.2% smaller. In the measured cell, the relaxed fractional coordinates put every atom within 0.04 Å of its measured place."], "notes_on_the_results": {"notes": ["Relaxed CsErZnSe₃: space group Cmcm, 12 atoms in the primitive cell, 28.81 Å³ per atom, 5.79 g/cm³", "Neighbours: Cs has 8 Se (2 at 3.58, 4 at 3.64 and 2 at 3.82 Å). Er has 6 Se (2 at 2.83 and 4 at 2.84 Å) [ErSe₆ octahedron]. Zn has 4 Se (2 at 2.44 and 2 at 2.54 Å) [ZnSe₄ tetrahedron, angles 107 to 118°]. Se1 has 2 Zn at 2.54 Å (107° apart), 2 Er at 2.83 Å and 2 Cs at 3.58 Å. Se2 has 1 Zn at 2.44 Å, 2 Er at 2.84 Å and 3 Cs (2 at 3.64 and 1 at 3.82 Å). The shortest Er–Zn distance is 3.43 Å and Cs–Zn 3.98 Å.", "Formation energy: −1.442 eV per atom, from bcc Cs (space group Im-3m), hcp Er (space group P6_3/mmc), hcp Zn (space group P6_3/mmc) and trigonal Se (space group P3_121).", "Magnetism: no moments survive from a start with parallel spins. Er's 4f moment is left out, since its 4f electrons are held in the core.", "Band gap (vdW-DF-cx): 2.13 eV, direct, at Γ."]}, "run_times": {"this_calculation": ["The learned potential PET-OMat, first guess at the structure, which DFT may not use (12 atoms): 10 s on 4 vCPUs (AMD EPYC).", "VASP, vdW-DF-cx single point, 2 runs (12 atoms): 86 s (20 k-points, spin-polarised, light settings) and 96 s (81 k-points) on 16 vCPUs (AMD EPYC).", "The learned potential PET-OMat, finite-difference Hessian to precondition DFT's relaxation (12 atoms): 16 s on 4 vCPUs (AMD EPYC).", "VASP, vdW-DF-cx relaxation (12 atoms, 20 k-points, 4 steps): 3.2 min on 16 vCPUs (Intel Xeon).", "VASP, vdW-DF-cx single point with band energies (12 atoms, 48 k-points, bands at 60 k-points): 3.6 min on 16 vCPUs (AMD EPYC).", "Together these used 2.7 vCPU-hours."]}}